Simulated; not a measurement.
{"formula": "Y2MgS3", "space_group": "I4/mmm", "property": "electric field gradients and quadrupole couplings", "method": {"name": "r²SCAN", "program": "dft", "known_error": "In our tests on 74 crystals, 83 quadrupole couplings of various elements lay typically 10% from the measured ones, and within 25% four times in five, though small ones can be far off."}, "notes": ["The gradients are for atoms at rest. Vzz is the tensor's principal value of largest size. A coupling is the size of eQVzz/h, for the isotope's tabulated quadrupole moment Q (Stone, IAEA, INDC(NDS)-0833, 2021). A site's number counts its element's sites in the structure's order."], "caution": "Some of these results are doubtful; see the notes after them.", "structure": {"cell": {"a": 3.835, "c": 16.479}, "sites": [["Y", "4e", 0, 0, 0.3266], ["Mg", "2a", 0, 0, 0], ["S", "2b", 0, 0, 0.5], ["S", "4e", 0, 0, 0.1564]], "relaxed_in": "r²SCAN", "starting_structure": "a calculated one from the Alexandria database"}, "values": {"sites": {"Y": {"Vzz_1e21_V_per_m2": 3.12, "asymmetry": 0.0}, "Mg": {"Vzz_1e21_V_per_m2": -0.37, "asymmetry": 0.0, "Vzz_axis": "along c (towards a neighbouring S)", "isotope": "25Mg", "quadrupole_coupling_size_MHz": 1.78, "highest_NQR_line_MHz": 0.535}, "S1": {"Vzz_1e21_V_per_m2": -1.46, "asymmetry": 0.0, "isotope": "33S", "quadrupole_coupling_size_MHz": 2.44, "highest_NQR_line_MHz": 1.22}, "S2": {"Vzz_1e21_V_per_m2": 2.37, "asymmetry": 0.0, "isotope": "33S", "quadrupole_coupling_size_MHz": 3.97, "highest_NQR_line_MHz": 1.99}}}, "ground_state": {"method": "r²SCAN", "program": "dft", "energy_above_hull_meV_per_atom": 53, "magnetic_order": "none"}, "notes_on_the_results": {"notes": ["At Y, S1 and S2, a coarser mesh of k-points may change the gradient by up to a quarter, or by 0.04 × 10²¹ V/m² where it is small.", "The remaining notes are on the crystal's structure and ground state.", "Another structure of this formula, one from OQMD in space group P-3m1, lies 13 meV per atom below the crystal."]}, "run_times": {"this_property": ["r²SCAN single point with electric field gradients (6 atoms, 3,087 k-points): 6 s on 16 vCPUs (Intel Xeon).", "r²SCAN single point with electric field gradients (6 atoms, 1,600 k-points): 24 s on 4 vCPUs (Intel Xeon).", "Together these used 3.2 vCPU-minutes."]}}